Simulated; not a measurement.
{"formula": "Ce3AmV4O16", "space_group": "P-4m2", "property": "Bader charges", "method": {"name": "r²SCAN+U (U = 1 eV on Ce and 1 eV on V), with Bader's analysis of the density", "program": "our DFT code", "known_error": "In our tests on over 100 crystals, our DFT code's and VASP's mean charges of an element differed by 0.01 e in the median, and by about 0.3 e at most, in perchlorates, where our DFT code's match a calculation with all the electrons."}, "notes": ["A Bader charge is not an oxidation state: in a salt it's usually smaller, and in an alloy it also counts how the atoms share the space.", "Our own script averages the atoms' charges, and gives any maximum of the density on a bond between two like atoms of a non-metal or metalloid to those atoms.", "Electrons between the atoms, as in an electride, count as an atom's unless the density has a maximum there.", "The values leave out spin–orbit coupling.", "The remaining notes are on the crystal's structure and ground state.", "Nearly all the compounds of Am from which the hull is built are copies of like elements' compounds, so a missing competing phase is likelier than usual.", "A partly filled 5f shell has several states in r²SCAN, and a calculation can end in one that is up to 0.1 eV per atom above the lowest, with another gap and another ranking of the magnetic orders. In our tests against measurement, r²SCAN bound trivalent americium too weakly, by about 0.8 eV for each Am atom, and tetravalent by 0.4. So it can make americium divalent where it really isn't.", "The ground state's moments on americium are the spins alone, without the orbital moments that spin–orbit coupling brings. In trivalent americium, the usual kind, the orbital moment cancels the spin, so americium may really have no moment.", "r²SCAN+U can choose the wrong magnetic order, or give one to a crystal that really has none."], "caution": "The crystal's structure or ground state is in some doubt; see the notes after the results.", "values": {"mean_charges_e": {"Ce": 2.28, "Am": 2.18, "V": 2.27, "O": -1.13}, "mean_basin_volumes_Å3": {"Ce": 16.9, "Am": 17.4, "V": 7.5, "O": 15.9}}, "structure": {"cell": {"a": 7.37, "c": 6.485}, "sites": [["Ce", "1a", 0, 0, 0], ["Ce", "2g", 0, 0.5, 0.2495], ["Am", "1c", 0.5, 0.5, 0.5], ["V", "1b", 0.5, 0.5, 0], ["V", "1d", 0, 0, 0.5], ["V", "2g", 0, 0.5, 0.7487], ["O", "4j", 0.1786, 0, 0.6684], ["O", "4j", 0.3211, 0, 0.0821], ["O", "4k", 0.1794, 0.5, 0.581], ["O", "4k", 0.3208, 0.5, 0.1683]], "relaxed_in": "r²SCAN+U (U = 1 eV on Ce and 1 eV on V)", "starting_structure": "a guess, made by putting other elements into another crystal's structure, with its cell estimated from like compounds, by learned potentials and a fit to DFT's volumes"}, "ground_state": {"method": "r²SCAN+U", "program": "our DFT code", "energy_above_hull_meV_per_atom": 0, "magnetic_order": "ferromagnetic", "kind_of_order_is_decided_in_this_method": false}, "notes_on_the_results": {"notes": ["The remaining notes are on the crystal's structure and ground state.", "The magnetic order is undecided, since the lowest states are too close to rank with confidence.", "A distortion to a lower symmetry shifts atoms by up to 0.01 Å, which is averaged out in the structure that is given.", "The ground state's Fermi level lies about 0.2 eV above a gap of about 0.4 eV, with 3 electrons between them for every 24 atoms, and less than 0.1 eV below a gap of about 0.4 eV, with 1 hole between them for every 24 atoms. r²SCAN puts the filled 5f levels of americium too high and the empty ones too low, which can close a gap, and then makes its magnetic order unreliable.", "The crystal comes out as a metal with its U, which suits insulators: a U favours moments, and an order of charges or orbitals that would open a gap can be missed."]}, "run_times": {"this_property": ["Our DFT code, r²SCAN+U single point with Bader charges, with its SCF unconverged (48 atoms, 128 k-points, spin-polarised): 81 min on 16 vCPUs (Intel Xeon).", "Our DFT code, r²SCAN+U single point with Bader charges (48 atoms, 128 k-points, spin-polarised): 62 min on 32 vCPUs (Intel Xeon).", "Together these used 55 vCPU-hours."]}}